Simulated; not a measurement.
{"formula": "Er7C2NI12", "space_group": "P-1", "property": "band gap", "method": {"name": "HSE06, without phonons or spin–orbit coupling, but for the values that name the coupling", "program": "our DFT code", "known_error": "In our tests on six semiconductors with 4f electrons in the core, HSE06's gap was narrower than the measured one, mostly an edge of absorption, by 0.35 eV on average and by up to 0.6."}, "notes": ["Real 4f levels can lie within the gap, and absorb light below it.", "Coordinates of k are in the reciprocal axes of the conventional cell.", "The remaining notes are on the crystal's structure and ground state.", "Er is calculated as trivalent, with its 4f electrons held in the core, so their moment and levels are left out. Its PAW file is pslibrary's, regenerated with an added f projector that was set by agreement with VASP.", "The ground state's values with spin–orbit coupling are our DFT code's without it, plus the changes that VASP finds in r²SCAN, since our DFT code can't add it with our PAW files that hold 4f electrons in the core."], "values": {"band_gap_eV": 1.82, "gap_type": "indirect, but nearly direct", "valence_top_at": "zone-boundary point k = (0.5, 0, 0)", "conduction_bottom_at": "zone-boundary point k = (0.5, 0, −0.5)", "least_direct_gap_eV": 1.83, "least_direct_gap_at": "zone-boundary point k = (0.5, 0, −0.5)", "band_gap_with_spin_orbit_eV": 1.81, "least_direct_gap_with_spin_orbit_eV": 1.82}, "structure": {"cell": {"a": 9.636, "b": 10.258, "c": 16.567, "alpha": 101.33, "beta": 92.92, "gamma": 112.88}, "sites": [["Er", "2i", 0.0195, 0.4315, 0.1795], ["Er", "2i", 0.0502, 0.2519, 0.6912], ["Er", "2i", 0.1426, 0.4521, 0.9804], ["Er", "2i", 0.1617, 0.5426, 0.3861], ["Er", "2i", 0.2188, 0.7591, 0.15], ["Er", "2i", 0.3676, 0.8841, 0.3558], ["Er", "2i", 0.4385, 0.5681, 0.2355], ["C", "2i", 0.1347, 0.6799, 0.2838], ["C", "2i", 0.2569, 0.6374, 0.2656], ["N", "2i", 0.059, 0.5484, 0.0841], ["I", "2i", 0.0444, 0.1402, 0.8509], ["I", "2i", 0.0651, 0.7537, 0.6966], ["I", "2i", 0.1114, 0.3994, 0.5492], ["I", "2i", 0.1592, 0.0297, 0.4126], ["I", "2i", 0.207, 0.8263, 0.9692], ["I", "2i", 0.229, 0.2871, 0.1093], ["I", "2i", 0.2915, 0.5347, 0.8127], ["I", "2i", 0.3232, 0.1509, 0.6625], ["I", "2i", 0.3755, 0.8013, 0.52], ["I", "2i", 0.4084, 0.427, 0.3754], ["I", "2i", 0.4543, 0.0615, 0.2307], ["I", "2i", 0.476, 0.6826, 0.0747]], "relaxed_in": "r²SCAN+rVV10", "starting_structure": "a measured one from the Crystallography Open Database"}, "ground_state": {"method": "r²SCAN+rVV10", "program": "our DFT code", "energy_above_hull_meV_per_atom": 0, "band_gap_eV": 1.36, "band_gap_with_spin_orbit_eV": 1.35, "magnetic_order_without_4f_moments": "none"}, "notes_on_the_results": {"notes": ["At their nearest, the two edges' k-points lie 0.20 Å⁻¹ apart.", "The gap with spin–orbit coupling is HSE06's, less the 0.01 eV that the coupling takes from the gap in VASP's r²SCAN on this structure. That is only an estimate. The least direct gap with it is estimated in the same way. The coupling can't be added in our DFT code, since our PAW files with 4f electrons in the core are only scalar-relativistic."]}, "run_times": {"this_property": ["Our DFT code, HSE06 single point with band energies (44 atoms, 4 k-points, bands at 6 k-points): 52 min on 32 vCPUs (Intel Xeon)."]}}